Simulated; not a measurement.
{"series": "The ions of MH3(NEt2), in the gas", "what_changes": "the central atom, M", "about": "These values are gathered from the members' own records, and the series may have further members that aren't given here. A pair of members is compared in the methods that have both. The methods disagree on it if two put it in opposite orders, each by more than any stated margin, and it's otherwise too close to tell if one is within that margin. Signs are counted likewise. A percentage is null where the mean size is within the margin. Agreement between methods doesn't show that they're right.", "quantities": [{"quantity": "the vertical ionisation energy, in eV", "methods_and_checks": ["Single points in PySCF, in a triple-zeta basis with diffuse functions (quadruple zeta for CCSD(T)), on ωB97X-D3(BJ) structures, with a shared spin–orbit shift and, unless the value is vertical, zero-point energy. A member may never have been made. The check that follows covers only the members that are marked as within it. On 58 measured vertical ionisation energies of main-group molecules (all closed-shell, and mostly halides, hydrides and organics), ωB97M-V is off by a mean of 0.14 eV (1.3%), which passes the limit of 3% that was set beforehand, as do its trends."], "members": [{"member": "SiH3(NEt2)", "ωB97M-V": 8.32, "PBE0-D3(BJ)": 8.12, "r²SCAN-D4": 8.01, "B2GP-PLYP-D3(BJ)": 8.3, "CCSD(T)": 8.4}, {"member": "GeH3(NEt2)", "ωB97M-V": 8.05, "PBE0-D3(BJ)": 7.87, "r²SCAN-D4": 7.78, "B2GP-PLYP-D3(BJ)": 8.04, "CCSD(T)": 8.12}, {"member": "SnH3(NEt2)", "ωB97M-V": 7.86, "PBE0-D3(BJ)": 7.69, "r²SCAN-D4": 7.61, "B2GP-PLYP-D3(BJ)": 7.85, "CCSD(T)": 7.94}], "agreement": {"margin": 0.05, "all methods": {"on_each_member's_sign": {"agree": 3, "disagree": 0}, "on_each_pair's_order": {"agree": 3, "disagree": 0}}, "PBE0-D3(BJ) against ωB97M-V": {"on_each_member's_sign": {"agree": 3, "disagree": 0}, "on_each_pair's_order": {"agree": 3, "disagree": 0}, "mean_difference": -0.183, "mean_absolute_difference_as_percent_of_the_mean_size": 2.3, "mean_absolute_difference_in_changes_between_members_as_percent_of_their_mean_size": 6.5}, "r²SCAN-D4 against ωB97M-V": {"on_each_member's_sign": {"agree": 3, "disagree": 0}, "on_each_pair's_order": {"agree": 3, "disagree": 0}, "mean_difference": -0.277, "mean_absolute_difference_as_percent_of_the_mean_size": 3.4, "mean_absolute_difference_in_changes_between_members_as_percent_of_their_mean_size": 13.0}, "B2GP-PLYP-D3(BJ) against ωB97M-V": {"on_each_member's_sign": {"agree": 3, "disagree": 0}, "on_each_pair's_order": {"agree": 3, "disagree": 0}, "mean_difference": -0.0133, "mean_absolute_difference_as_percent_of_the_mean_size": 0.2, "mean_absolute_difference_in_changes_between_members_as_percent_of_their_mean_size": 2.2}, "CCSD(T) against ωB97M-V": {"on_each_member's_sign": {"agree": 3, "disagree": 0}, "on_each_pair's_order": {"agree": 3, "disagree": 0}, "mean_difference": 0.0767, "mean_absolute_difference_as_percent_of_the_mean_size": 0.9, "mean_absolute_difference_in_changes_between_members_as_percent_of_their_mean_size": 2.2}}}, {"quantity": "the adiabatic ionisation energy, in eV", "methods_and_checks": ["Single points in PySCF, in a triple-zeta basis with diffuse functions (quadruple zeta for CCSD(T)), on ωB97X-D3(BJ) structures, with a shared spin–orbit shift and, unless the value is vertical, zero-point energy. A member may never have been made. Each ion has the lowest form that any start reached. Other isomers weren't searched for, and may lie lower. The check that follows covers only the members that are marked as within it. On 34 measured adiabatic ionisation energies of main-group molecules (mostly small hydrides, halides and alkyls, and none of Ga, In, Sn or Zn), ωB97M-V is off by a mean of 0.16 eV (1.6%), which passes the limit of 3% that was set beforehand, as do its trends."], "members": [{"member": "SiH3(NEt2)", "ωB97M-V": 7.85, "PBE0-D3(BJ)": 7.69, "r²SCAN-D4": 7.59, "B2GP-PLYP-D3(BJ)": 7.81, "CCSD(T)": 7.91}, {"member": "GeH3(NEt2)", "ωB97M-V": 7.51, "PBE0-D3(BJ)": 7.35, "r²SCAN-D4": 7.27, "B2GP-PLYP-D3(BJ)": 7.5, "CCSD(T)": 7.6}, {"member": "SnH3(NEt2)", "ωB97M-V": 7.28, "PBE0-D3(BJ)": 7.13, "r²SCAN-D4": 7.06, "B2GP-PLYP-D3(BJ)": 7.28, "CCSD(T)": 7.38}], "agreement": {"margin": 0.05, "all methods": {"on_each_member's_sign": {"agree": 3, "disagree": 0}, "on_each_pair's_order": {"agree": 3, "disagree": 0}}, "PBE0-D3(BJ) against ωB97M-V": {"on_each_member's_sign": {"agree": 3, "disagree": 0}, "on_each_pair's_order": {"agree": 3, "disagree": 0}, "mean_difference": -0.157, "mean_absolute_difference_as_percent_of_the_mean_size": 2.1, "mean_absolute_difference_in_changes_between_members_as_percent_of_their_mean_size": 1.8}, "r²SCAN-D4 against ωB97M-V": {"on_each_member's_sign": {"agree": 3, "disagree": 0}, "on_each_pair's_order": {"agree": 3, "disagree": 0}, "mean_difference": -0.24, "mean_absolute_difference_as_percent_of_the_mean_size": 3.2, "mean_absolute_difference_in_changes_between_members_as_percent_of_their_mean_size": 7.0}, "B2GP-PLYP-D3(BJ) against ωB97M-V": {"on_each_member's_sign": {"agree": 3, "disagree": 0}, "on_each_pair's_order": {"agree": 3, "disagree": 0}, "mean_difference": -0.0167, "mean_absolute_difference_as_percent_of_the_mean_size": 0.2, "mean_absolute_difference_in_changes_between_members_as_percent_of_their_mean_size": 7.0}, "CCSD(T) against ωB97M-V": {"on_each_member's_sign": {"agree": 3, "disagree": 0}, "on_each_pair's_order": {"agree": 3, "disagree": 0}, "mean_difference": 0.0833, "mean_absolute_difference_as_percent_of_the_mean_size": 1.1, "mean_absolute_difference_in_changes_between_members_as_percent_of_their_mean_size": 7.0}}}, {"quantity": "the peak of the total cross section for ionisation by electrons, in Å²", "methods_and_checks": ["The binary-encounter-Bethe (BEB) model, on PySCF's Hartree–Fock orbitals with its threshold moved to DFT's ionisation energy, or on G₀W₀'s levels from ωB97X-D3(BJ). Both have core potentials beyond Ne. On 13 measured peak cross sections of main-group molecules (etchants, CO2 and halides of Si, Ga, Ge and Sn), BEB on Hartree–Fock's levels is off by a mean of 1.54 Å² (20.6%), and it misses the limits that were set beforehand (20% in values, 50% in their differences, and 85% of those with the right sign). On those 13, BEB on G₀W₀'s levels is off by 22.7%, and misses the limits too. On 7 more (alcohols, oxides of nitrogen and C2H2), which are too few to judge, the two are off by 12.5% and 20.6%, or 16.1% and 19.5% with a rough value for SiMe4."], "members": [{"member": "SiH3(NEt2)", "BEB on Hartree–Fock's levels": 16.9, "BEB on G₀W₀'s levels": 18.6}, {"member": "GeH3(NEt2)", "BEB on Hartree–Fock's levels": 17.3, "BEB on G₀W₀'s levels": 19.0}, {"member": "SnH3(NEt2)", "BEB on Hartree–Fock's levels": 18.0, "BEB on G₀W₀'s levels": 19.7}], "agreement": {"BEB on G₀W₀'s levels against BEB on Hartree–Fock's levels": {"on_each_member's_sign": {"agree": 3, "disagree": 0}, "on_each_pair's_order": {"agree": 3, "disagree": 0}, "mean_difference": 1.7, "mean_absolute_difference_as_percent_of_the_mean_size": 9.8, "mean_absolute_difference_in_changes_between_members_as_percent_of_their_mean_size": 0.0}}}, {"quantity": "the mean static electronic polarisability, in Å³", "methods_and_checks": ["ωB97M-V without its VV10 term, in PySCF, with all electrons in x2c-TZVPPall and diffuse functions. The polarisability is the electronic part alone, from the dipole in small static fields. The check that follows covers only the members that are marked as within it. On 16 measured polarisabilities (of hydrides, halides, three metallocenes and OsO4), ωB97M-V is off by a mean of 0.31 Å³ (3.6%), which passes the limit of 6% that was set beforehand, as do its trends."], "members": [{"member": "SiH3(NEt2)", "ωB97M-V": 13.0}, {"member": "GeH3(NEt2)", "ωB97M-V": 13.6}, {"member": "SnH3(NEt2)", "ωB97M-V": 14.9}]}]}